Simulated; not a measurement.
{"formula": "Ag2B2SeS3", "space_group": "C2", "property": "second-order optical susceptibility", "method": {"name": "r²SCAN perturbation theory to third order, for the electrons at low frequency with the ions held", "program": "The DFT code, with our own scripts for the figures over directions", "known_error": "In our tests on 17 crystals with gaps over 1.5 eV in r²SCAN, a main entry was typically 15% from the one measured with infrared light and at worst 3 times it, in NaNO₂, and small entries were far rougher."}, "notes": ["The response has local fields but no excitons, and keeps r²SCAN's own gap, which is about 2.3 eV on its k-mesh, though a mesh can miss the band edges.", "d is half of χ⁽²⁾, in Voigt's notation with x along a, y along b and z normal to both. Symmetry, and Kleinman's at low frequency, gives the entries that aren't listed, and all change sign in the inverted crystal.", "A powder's d is Kurtz and Perry's root mean square over orientations, which ignores phase matching. The largest d is a size, without its sign.", "The remaining notes are on the crystal's structure and ground state.", "r²SCAN puts Cu's and Ag's filled d levels too high, so such a compound's gap is typically 0.6 to 1.1 eV too narrow, and can close."], "values": {"powder_d_pm_per_V": 17.8, "largest_d_with_pump_and_harmonic_polarised_alike_pm_per_V": 30.7, "light_polarised_for_that_d": "at θ = 40° from z and φ = 73° from x", "d_pm_per_V": {"d23": 23.1, "d16": -10.5, "d14": 8.79, "d22": 7.73}, "refractive_indices_for_light_polarised": {"at θ = 81° from z and φ = 0° from x": 2.614, "along b": 2.724, "at θ = 9° from z and φ = 180° from x": 2.832}, "miller_ratio_pm_per_V": 0.067}, "structure": {"cell": {"a": 10.075, "b": 5.472, "c": 5.699, "beta": 121.21}, "sites": [["Ag", "4c", 0.1391, 0, 0.8991], ["B", "4c", 0.1289, 0.463, 0.3893], ["Se", "2a", 0, 0.6348, 0], ["S", "2b", 0, 0.296, 0.5], ["S", "4c", 0.2593, 0.2235, 0.3529]], "relaxed_in": "r²SCAN", "starting_structure": "a guess, made by putting other elements into a known structure and scaling its cell"}, "ground_state": {"method": "r²SCAN", "program": "dft", "energy_above_hull_meV_per_atom": 83, "magnetic_order": "none"}, "notes_on_the_results": {"notes": ["Miller's ratio is the powder's d over the cube of the mean linear susceptibility. The run bounds its own numerical error at 0.02 pm/V in an entry of d."]}, "run_times": {"this_property": ["r²SCAN DFPT Raman tensors and χ⁽²⁾ with their ground state (8 atoms, 100 k-points, 6×6×6 k-mesh for the density and further k-points of its own for the field's response): 1.8 min on 16 vCPUs (AMD EPYC)."]}}